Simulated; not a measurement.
{"formula": "LaSb", "space_group": "Fm-3m", "property": "relaxed structure and ground state", "method": {"name": "vdW-DF-cx", "program": "VASP 6.6.1", "in_general": "The crystal is relaxed with density functional theory in VASP, a plane-wave PAW code, using vdW-DF-cx, a nonlocal van der Waals functional, with spin. DFT starts from a learned potential's guess (PET-MAD or PET-OMat) where that lies near the starting structure, and from the starting structure too where the guess goes far. A few collinear magnetic orders are tried wherever a moment survives, and the relaxation keeps the starting symmetry unless such an order lowers it. All this is at 0 K, for perfectly ordered crystals, without zero-point energy, spin–orbit coupling or a Hubbard U. VASP gives the energies, forces and stresses, and our own optimiser moves the atoms and the cell, with the stress corrected for the finite cutoff."}, "structure": {"cell": {"a": 6.466}, "sites": [["La", "4a", 0, 0, 0], ["Sb", "4b", 0.5, 0.5, 0.5]], "relaxed_in": "vdW-DF-cx", "starting_structure": "a measured one from the Crystallography Open Database", "before_relaxation": {"space_group": "Fm-3m", "cell": {"a": 6.49}, "sites": [["La", "4a", 0, 0, 0], ["Sb", "4b", 0.5, 0.5, 0.5]]}}, "values": {"volume_Å3_per_atom": 33.79, "density_g_per_cm3": 6.4, "formation_energy_eV_per_atom": -1.275, "band_gap_eV": 0.0, "magnetic_order": "none"}, "measured": ["Measured at an unlisted temperature: a = 6.490 Å (Abdusalyamova et al., Journal of the Less-Common Metals 166, 221, 1990; COD 1537613). The relaxed volume is 1.1% smaller."], "notes_on_the_results": {"notes": ["Relaxed LaSb: space group Fm-3m, 2 atoms in the primitive cell, 33.79 Å³ per atom, 6.40 g/cm³", "Neighbours: La has 6 Sb at 3.23 Å [octahedron]. Sb has 6 La at 3.23 Å [octahedron].", "Formation energy: −1.275 eV per atom, from double hcp La (space group P6_3/mmc) and rhombohedral Sb (space group R-3m).", "Magnetism: no moments. No lower state came from starting with parallel spins.", "Band gap (vdW-DF-cx): none, as the valence and conduction bands overlap, by at least 0.45 eV. The density of states at the Fermi level, averaged over about 0.1 eV, is 0.12 per eV per atom."]}, "run_times": {"this_calculation": ["VASP, vdW-DF-cx single point, 3 runs (2 atoms, light settings): from 16 s (4×4×4 k-mesh, spin-polarised) to 20 s (9×9×9 k-mesh, spin-polarised) on 16 vCPUs, summing to 54 s.", "The learned potential PET-OMat, finite-difference Hessian to precondition DFT's relaxation, 2 runs (2 atoms): 8 to 9 s each on 4 vCPUs (Intel Xeon).", "VASP, vdW-DF-cx relaxation, 2 runs (2 atoms): 65 s (9×9×9 k-mesh, 4 steps) and 90 s (12×12×12 k-mesh, 3 steps) on 16 vCPUs (Intel Xeon).", "VASP, vdW-DF-cx single point with band energies (2 atoms, 9×9×9 k-mesh, bands at 259 k-points): 58 s on 16 vCPUs (AMD EPYC).", "Together these used 72 vCPU-minutes."]}}